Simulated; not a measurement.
{"formula": "CsAgCl2", "space_group": "P4/nmm", "property": "spin–orbit splittings at the band edges", "method": {"name": "r²SCAN with spin–orbit coupling", "program": "dft", "known_error": "In our tests on 11 semiconductors with no atom heavier than tellurium, r²SCAN's split-off energies were typically 5% under the measured ones (in Carrier and Wei, arXiv:cond-mat/0403409), while its gaps are usually too narrow, and its spin splittings have had only one test against measurement (Sakano et al., arXiv:1205.3005)."}, "notes": ["The bands, and so the gap, were made self-consistent with spin–orbit coupling, with no atom moved.", "The crystal has an inversion, which with time reversal keeps every level twofold, so no band's spins are split.", "Coordinates of k are in the reciprocal axes of the conventional cell.", "The remaining notes are on the crystal's structure and ground state.", "r²SCAN+rVV10 puts Cu's and Ag's filled d levels too high, so such a compound's gap is typically 1 to 2 eV too narrow, and can close."], "values": {"r²SCAN_gap_without_the_coupling_eV": 2.94, "r²SCAN_gap_with_the_coupling_eV": 2.92, "valence_top_at": "near k = (0.48, 0.48, 0)", "conduction_bottom_at": "Γ", "valence_spin_splitting_meV": 0, "valence_spin_splitting_coefficient_α_eV_Å": 0, "conduction_spin_splitting_meV": 0, "conduction_spin_splitting_coefficient_α_eV_Å": 0}, "measured": ["Measured on CsAgCl2 (Cmcm): band gap 4.17 eV (powder, UV-vis absorption).", "Measured on CsAgCl2 (Cmcm): optical gap 4.38 eV (powder, indirect, microcrystals grown with NaCl additive (Na/Ag = 0.5), Tauc plot)."], "structure": {"origin_choice": 2, "cell": {"a": 5.001, "c": 9.742}, "sites": [["Cs", "2c", 0.25, 0.25, 0.2917], ["Ag", "2c", 0.25, 0.25, 0.8976], ["Cl", "2a", 0.75, 0.25, 0], ["Cl", "2c", 0.25, 0.25, 0.6408]], "relaxed_in": "r²SCAN+rVV10", "starting_structure": "a calculated one from the Materials Project"}, "ground_state": {"method": "r²SCAN+rVV10", "program": "dft", "energy_above_hull_meV_per_atom": 0, "magnetic_order": "none"}, "notes_on_the_results": {"notes": ["Without the coupling, neither edge is a threefold level that lies clear of the other bands, so no split-off energy is given."]}, "run_times": {"this_property": ["r²SCAN single point, 2 runs (8 atoms): 7 s (75 k-points) and 9 s (192 k-points) on 4 vCPUs (AMD EPYC).", "r²SCAN single point with band energies, 2 runs (8 atoms, 75 k-points): 6 s (bands at 6 k-points) and 11 s (bands at 43 k-points) on 4 vCPUs (AMD EPYC).", "r²SCAN+SOC single point with band energies (8 atoms, 75 k-points, with a search for the band edges over many further k-points): 12 s on 16 vCPUs (AMD EPYC).", "Together these used 5.4 vCPU-minutes."]}}